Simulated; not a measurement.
{"property": "binding of a point defect to a dislocation", "host": "SiC", "host_structure": "4H", "dislocation": "basal 90° Shockley partial", "burgers_vector": "1/3⟨1-100⟩, 1.78 Å long", "line": "⟨11-20⟩", "glide_plane": "(0001)", "core": "Si core", "form": "glide set, with the single-period reconstruction, which in r²SCAN lies 0.08 eV/Å above the lowest form found", "defect": "Cr in place of Si", "series": ["Substitutes for Si, and its vacancy, at the basal 90° Shockley partial (Si core; single period) in 4H-SiC, by defect", "Cr in place of Si at the dislocations of 4H-SiC, by dislocation"], "definition": "The defect's energy in the perfect crystal less that at its best place found at the core, each over the same cell without it, so that a positive value means attraction. The defect is defined by the atoms added and removed, and may take any shape. The main value has the Fermi level at the middle of each method's own gap, and on each side the charge that HSE06 makes stable there, among those found. The cores' own bands keep their filling.", "cell": "A periodic cell of 896 atoms, 12.3 Å long along the line, has two straight dislocations of opposite sign, joined by a ribbon of single Shockley stacking fault. Each lies 19 Å from the nearest other, and the cell was strained to cancel its mean stress, except along the line. The two cores are chemically unlike. One dislocation takes the defect.", "method": "Plane-wave PAW DFT in our DFT code, at 0 K, with no vibrations or spin–orbit coupling. Every run has a cutoff of 330 eV (the middle of its fade, and below the program's default for many elements) and Gaussian smearing of 0.01 eV. r²SCAN relaxed the structures, at its own lattice. The values in HSE06 and a dielectric-dependent r²SCAN hybrid (15.1% exact exchange, which is 1/ε∞ in r²SCAN) are single points on those. Each supercell's energy follows our DFT code's search for lower electronic states, magnetic ones included. The reference is a perfect supercell of 896 atoms with the same length along the line. Forces are under 0.02 eV/Å, at the k-point (¼, ¼, ¼). Charged cells have Kumagai and Oba's correction, with r²SCAN's static permittivity (a mean of 10.0), and the two cells are aligned by the potential at the atoms farthest from the cores. A charge counts only where our own test finds its carriers bound to the defect, and not spread through the cell or along a core. A carrier that only a hybrid's own relaxation would trap is missed.", "search": "At the core the learned potential PET-OMat made 57 relaxations, from unlike sites and from random leaps. At each charge of the main search another learned potential relaxed 34 starts. DFT relaxed 14 structures: the lowest of those and some sites picked for their strain or bonding, and at other charges its own lowest and some with a bond opened. The perfect crystal was searched likewise, with 10 in DFT.", "known_errors": "This kind of calculation missed its small check against measurements. In Si, r²SCAN binds neutral O 44% and neutral B 90% more strongly than measured, and neutral Au 53% more weakly, though measurements average over sites. A weaker check of sites, mostly against images of nitride alloys, passed with 9 of 10: in eight cases in GaN, AlN and diamond (four from one experiment) r²SCAN puts the solute on the observed side of the core, as its size alone would, and in GaN it picks the dislocation that gathers more Al, but not the one that gathers more Mg. Binding energies in other hosts, and the charge levels, are unchecked. In 15 repeats, a cell with 1.8 times the atoms changed r²SCAN's binding by 0.025 eV (3%) on average, and by up to 0.08 eV (20%) for a charged dopant in GaAs. In 5, a longer line changed it by 0.016 eV (1%) on average. In 29 random cases, two searches from different seeds, one twice as wide and neither with exchanges of atoms, gave main values within 0.05 eV in 25. For a vacancy and an interstitial in SiC they differed by 0.6 and 0.7 eV (19 and 66%). In 6 cases the energy at some charge differed by over 0.1 eV, so the other charges and the levels are less sure. On 67 bindings in 14 semiconductors, r²SCAN in VASP differed by 0.024 eV (2%) on average, and at most by 0.18 eV (43%), for Cu in InP. That leaves out five in which VASP ended in another spin state, and those in which it gave no value. In 58 tests of r²SCAN, PBEsol and RPBE on small cells, these settings gave forces within 0.5% of those at 600 eV with the default cores.", "charge": {"at_the_core": 0, "in_the_perfect_crystal": 0}, "binding_energy_eV": {"r²SCAN": 0.99, "HSE06": 1.02, "dielectric-dependent r²SCAN hybrid": 1.04}, "agreement": "All find attraction. They span 0.05 eV, or 5% of their mean size.", "by_charge": {"+2": {"r²SCAN at the core": "3 C at 1.92–2.03 Å, 2.0 μB, but not stable while the clean core is neutral, so the core itself may hold these carriers", "r²SCAN in the perfect crystal": "4 C at 1.85–1.87 Å, 0.0 μB, and metastable, as freeing carriers to a band gains 0.38 eV"}, "+1": {"r²SCAN at the core": "3 C at 1.95–2.02 Å, 3.0 μB", "r²SCAN in the perfect crystal": "4 C at 1.90–1.91 Å, 1.0 μB", "binding_eV": {"r²SCAN": 1.87, "HSE06": 2.29}}, "0": {"r²SCAN at the core": "3 C at 1.92–1.99 Å, 2.0 μB", "r²SCAN in the perfect crystal": "4 C at 1.95–1.96 Å, 2.0 μB", "binding_eV": {"r²SCAN": 0.99, "HSE06": 1.02}}, "−1": {"r²SCAN at the core": "3 C + 1 Si at 1.98–2.45 Å, 3.0 μB", "r²SCAN in the perfect crystal": "4 C at 2.00–2.02 Å, 3.0 μB", "binding_eV": {"r²SCAN": 1.66, "HSE06": 1.65}}, "−2": {"r²SCAN at the core": "3 C + 1 Si at 2.02–2.47 Å, 4.0 μB, but not stable while the clean core is neutral, so the core itself may hold these carriers", "r²SCAN in the perfect crystal": "4 C at 2.03–2.06 Å, 4.0 μB, and metastable, as freeing carriers to a band gains 0.13 eV"}}, "charge_levels": {"about": "Transitions between the charges that count, in eV above the perfect crystal's valence edge, so with no shallow, hydrogen-like ones. HSE06 has only the charges that r²SCAN makes stable in or near its gap, at the core or in the crystal. The core's are given only within the window in which the clean core stays neutral, as judged by the clean array's bands and by opening a bond to trap two carriers.", "r²SCAN": {"crystal's_gap": 2.61, "in_the_perfect_crystal": {"0/−1": 2.19}, "window": [0.51, 2.07], "at_the_core": {"+1/0": 0.87, "0/−1": 1.53}, "binding_eV_with_the_Fermi_level_at_the_window's_ends": [1.34, 1.53]}, "HSE06": {"crystal's_gap": 3.14, "in_the_perfect_crystal": {"+1/0": 0.01, "0/−1": 2.36, "−1/−2": 3.04}, "window": [0.76, 2.61], "at_the_core": {"+1/0": 1.28, "0/−1": 1.72}, "binding_eV_with_the_Fermi_level_at_the_window's_ends": [1.54, 1.65]}}, "by_place": {"about": "r²SCAN's binding at each unlike place that it relaxed, with the charge 0 there and in the perfect crystal. The crystal has hexagonal and cubic sites, and the reference is the lower, so a place of the other sort includes their difference.", "columns": ["x from the core's middle (Å)", "y", "the clean site's volume (% over the crystal's)", "nearest atoms", "binding (eV)"], "rows": [[1.0, 0.6, 10.5, "3 C at 1.92–1.99 Å", 0.99], [-1.1, 0.7, 13.2, "3 C at 1.91–1.98 Å", 0.82], [-2.2, 3.2, -5.6, "4 C at 1.91–1.93 Å", -0.06], [-6.7, 10.6, 0.3, "4 C at 1.94–1.95 Å", -0.07, "between the dislocations"]]}, "structures_in_r²SCAN": {"about": "Of the main states. Atoms are given in Å from the guest, with z along the line, and at the core y normal to (0001). The crystal's nearest neighbours are 1.89 Å apart. A Löwdin charge depends on its basis, and suits only a comparison of the two places.", "clean_core": {"period_ang": 3.08, "in_6.16_ang_of_line": {"rings_of_3_4_5_or_7_atoms": {"5": 2, "7": 6}, "atoms_without_their_four_usual_neighbours": {"Si bonded to 3 C and 1 Si": 4}}, "shortest_and_longest_bonds_ang": {"Si–C": [1.84, 2.02], "Si–Si": [2.39, 2.39]}, "least_and_greatest_bond_angle_deg": [95, 134]}, "at_the_core": {"ang_from_the_core's_middle": 1.2, "side": "the extra half-plane's (compressed)", "clean_site's_Voronoi_volume_percent_over_the_crystal's": 10.5, "clean_site's_neighbours": {"C": 3, "Si": 1}, "electron's_potential_energy_at_the_clean_site_over_the_far_atoms'_eV": 0.27, "nearest_atoms": "3 C at 1.92–1.99 Å", "ang_off_its_site": 0.19, "host_atoms_that_moved_over_0.3_bonds": 0, "Lowdin_charge_e": 0.97, "moment_added_to_the_cell_muB": 2.0, "guest's_Hirshfeld_moment_muB": 2.36, "atoms": ["Cr 0.00 0.00 0.00", "C 0.81 -0.62 -1.62", "C 0.92 -0.66 1.62", "C 0.22 1.97 0.15", "Si -2.19 0.13 -1.21", "Si 0.42 -2.47 -1.42", "Si -2.11 0.16 1.98", "C -2.85 -0.61 0.38", "Si 2.61 -0.01 -1.45", "Si -0.61 2.58 -1.38", "Si 0.11 0.15 3.02", "Si 0.46 -2.48 1.70", "C -0.59 -3.00 0.17", "Si 2.66 -0.02 1.62", "Si 0.02 0.14 -3.16", "Si -0.60 2.61 1.69", "Si 1.98 2.52 0.14", "C -2.35 1.99 -1.32"]}, "in_the_perfect_crystal": {"nearest_atoms": "4 C at 1.95–1.96 Å", "ang_off_its_site": 0.03, "host_atoms_that_moved_over_0.3_bonds": 0, "Lowdin_charge_e": 1.12, "moment_added_to_the_cell_muB": 2.0, "guest's_Hirshfeld_moment_muB": 1.94, "relaxation_volume_from_the_cell's_pressure_ang3": 3.0, "atoms": ["Cr 0.00 0.00 0.00", "C 0.93 -0.61 -1.60", "C 0.93 -0.61 1.60", "C -1.85 -0.61 0.00", "C 0.00 1.96 0.00", "Si 0.90 -2.49 -1.55", "Si 0.90 -2.49 1.55", "Si -1.79 -2.49 0.00", "Si 0.00 0.04 -3.09", "Si 0.00 0.04 3.09", "Si -2.68 0.04 1.55", "Si -2.68 0.04 -1.55", "Si 2.68 0.04 -1.54", "Si 2.68 0.04 1.54", "C 0.00 -3.11 0.00", "Si -0.89 2.55 -1.54", "Si -0.89 2.55 1.54", "Si 1.78 2.55 0.00"]}}, "run_times": ["r²SCAN relaxation of the host alone in the dipole's cell, with a search for lower electronic states, in our DFT code (896 atoms): 529 s on 32 vCPUs (AMD EPYC).", "a search of a defect's sites and shapes, with the learned potential PET-OMat, 2 runs (896 atoms): 143 to 311 s each on 16 vCPUs (AMD EPYC, Intel Xeon).", "r²SCAN relaxation of the defect in the dipole's cell, with a search for lower electronic states, in our DFT code, 14 runs (896 atoms): 55 to 177 s each on one H100.", "relaxations with a learned potential, and not DFT, 10 runs (896 atoms): 5 to 15 s each on one shared H100.", "HSE06 single point of the defect in the dipole's cell, with a search for lower electronic states, in our DFT code, 5 runs (896 atoms): 150 to 233 s each on one H100.", "HSE06 single point of the host alone in the dipole's cell, with a search for lower electronic states, in our DFT code (896 atoms): 61 s on one H200.", "r²SCAN relaxation of carriers that the clean core traps, in the dipole's cell, with a search for lower electronic states, in our DFT code, 2 runs (896 atoms): 951 to 1,239 s each on 32 vCPUs (AMD EPYC).", "HSE06 single point of carriers that the clean core traps, in the dipole's cell, with a search for lower electronic states, in our DFT code (896 atoms): 58 s on one H100.", "dielectric-dependent r²SCAN hybrid single point of the defect in the dipole's cell, with a search for lower electronic states, in our DFT code (896 atoms): 206 s on one H100.", "dielectric-dependent r²SCAN hybrid single point of the host alone in the dipole's cell, with a search for lower electronic states, in our DFT code (896 atoms): 83 s on one H100.", "r²SCAN relaxation of the host alone in the perfect supercell, with a search for lower electronic states, in our DFT code (896 atoms): 455 s on 32 vCPUs (AMD EPYC).", "r²SCAN relaxation of the defect in the perfect supercell, with a search for lower electronic states, in our DFT code, 10 runs (896 atoms): 54 to 304 s each on one H100.", "HSE06 single point of the defect in the perfect supercell, with a search for lower electronic states, in our DFT code, 5 runs (896 atoms): 79 to 262 s each on one H100.", "HSE06 single point of the host alone in the perfect supercell, with a search for lower electronic states, in our DFT code (896 atoms): 61 s on one H200.", "dielectric-dependent r²SCAN hybrid single point of the defect in the perfect supercell, with a search for lower electronic states, in our DFT code (896 atoms): 127 s on one H100.", "dielectric-dependent r²SCAN hybrid single point of the host alone in the perfect supercell, with a search for lower electronic states, in our DFT code (896 atoms): 88 s on one H100."]}